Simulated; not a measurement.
{"formula": "RbNa2BO3", "space_group": "Pmmn", "property": "dielectric response", "method": {"name": "r²SCAN perturbation theory, at 0 K", "program": "dft", "known_error": "In our tests against measurements, in r²SCAN, electronic permittivities of main-group and closed-shell compounds were typically 4% too high (65 crystals), and static ones under 20 were 4% off (85, mostly measured at room temperature)."}, "notes": ["The indices and the reflectance, at normal incidence, hold well below the gap and above the vibrations, and the polarisability is by Clausius and Mossotti's relation. A single permittivity is a mean over directions, and the single index and the reflectance follow from the mean electronic permittivity. The principal indices are listed lowest first, and the birefringence is their spread.", "Tensors have x along a and y in the plane of a and b, and a Born tensor is that of the atom at its site's listed position, with a row for each direction of the field. An element's sites are numbered in the structure's order.", "The listed frequencies are harmonic, at Γ and transverse, with each degenerate set given once. Stability away from Γ wasn't calculated.", "The remaining notes are on the crystal's structure and ground state.", "The gap in r²SCAN is typically 20 to 30% too narrow, by our tests."], "structure": {"origin_choice": 2, "cell": {"a": 5.668, "b": 6.084, "c": 5.526}, "sites": [["Rb", "2a", 0.25, 0.25, 0.1104], ["Na", "4e", 0.25, 0.5187, 0.6343], ["B", "2b", 0.25, 0.75, 0.2133], ["O", "2b", 0.25, 0.75, 0.9639], ["O", "4f", 0.5398, 0.25, 0.655]], "relaxed_in": "r²SCAN", "starting_structure": "a measured one from the Crystallography Open Database"}, "values": {"static_permittivity": 6.45, "electronic_permittivity": 2.5, "ionic_permittivity": 3.95, "refractive_index": 1.58, "principal_refractive_indices": [1.548, 1.597, 1.597], "birefringence": 0.049, "reflectance_below_the_gap": 0.051, "electronic_polarisability_Å3_per_formula_unit": 7.58, "static_permittivity_tensor": [[6.3, 0, 0], [0, 5.99, 0], [0, 0, 7.05]], "electronic_permittivity_tensor": [[2.55, 0, 0], [0, 2.4, 0], [0, 0, 2.55]], "born_charges_e": [{"site": "Rb", "mean": 1.19, "tensor": [[1.34, 0, 0], [0, 1.17, 0], [0, 0, 1.06]]}, {"site": "Na", "mean": 1.03, "tensor": [[0.98, 0, 0], [0, 1.02, -0.06], [0, -0.06, 1.08]]}, {"site": "B", "mean": 1.71, "tensor": [[2.46, 0, 0], [0, 0.29, 0], [0, 0, 2.37]]}, {"site": "O1", "mean": -1.68, "tensor": [[-1.52, 0, 0], [0, -1.22, 0], [0, 0, -2.3]]}, {"site": "O2", "mean": -1.64, "tensor": [[-2.13, 0, -0.42], [0, -1.14, 0], [-0.42, 0, -1.64]]}], "infrared_active_frequencies_cm-1": [101, 114, 116, 177, 196, 220, 251, 261, 268, 295, 553, 604, 793, 901, 1148, 1248], "permittivity_that_each_adds": [0.45, 0.74, 0.22, 0.05, 0.3, 0.08, 0.58, 0.6, 0.62, 0.02, 0.01, 0.0, 0.02, 0.0, 0.14, 0.11], "other_optical_frequencies_cm-1": [74, 82, 83, 130, 140, 142, 166, 194, 200, 207, 213, 230, 254, 255, 259, 264, 277, 559, 601, 795, 900, 1179, 1251], "highest_polar_longitudinal_frequency_cm-1": 1328}, "ground_state": {"method": "r²SCAN", "program": "dft", "energy_above_hull_meV_per_atom": 0, "magnetic_order": "none"}, "notes_on_the_results": {"notes": ["Of the 3.95 that the ions add to the mean permittivity, 0.74 comes from the vibration at 114 cm⁻¹ (kinetic energy 54% Rb, 30% O and 10% Na), 0.62 from that at 268 cm⁻¹ (66% Na and 28% O) and 0.60 from that at 261 cm⁻¹ (51% Na and 43% O). The lowest vibration that adds 0.1 or more is at 101 cm⁻¹ (55% Rb, 23% Na and 20% O), and adds 0.45. The polar vibrations' mean frequency, weighted by what each adds and taken over inverse squares, is 160 cm⁻¹.", "The lowest optical vibration's kinetic energy is 91% Rb, and the highest one's 74% B and 26% O.", "The structure's symmetry forbids piezoelectricity."]}, "run_times": {"this_property": ["r²SCAN DFPT Γ-point phonons, permittivity and Born charges with their ground state (14 atoms, 54 k-points, further k-points of its own for the field's response): 25 s on 16 vCPUs (AMD EPYC)."]}}